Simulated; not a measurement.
{"formula": "Sc3Ru2RhAl3", "space_group": "P-62m", "property": "plasma frequency and Fermi velocity", "method": {"name": "r²SCAN", "program": "The DFT code and BoltzTraP2 26.3.1", "known_error": "In our tests on 28 metals, its plasma frequencies missed the measured ones by 13% in the median and were mostly too high, most of all in the magnets Fe and FeSn, at 1.7 and 2.6 times the measured."}, "notes": ["BoltzTraP2 interpolated the bands from 126 irreducible k-points. The sums over the Fermi surface are at 300 K, without spin–orbit coupling. The plasma frequency is Drude's, unscreened. All electrons are taken to have one mean free path λ, which isn't calculated. Correlations that make electrons heavier are left out."], "values": {"plasma_frequency_eV": 3.18, "rms_fermi_velocity_1e5_m_per_s": 3.01, "resistivity_times_mean_free_path_1e-16_ohm_m2": 16.3, "lowest_plasma_frequency_eV": 3.0, "highest_plasma_frequency_eV": 3.5, "resistivity_times_mean_free_path_along_best_axis_1e-16_ohm_m2": 12.6, "resistivity_times_mean_free_path_along_worst_axis_1e-16_ohm_m2": 19.1}, "structure": {"cell": {"a": 6.677, "c": 3.93}, "sites": [["Sc", "3f", 0.4157, 0, 0], ["Ru", "2d", "1/3", "2/3", 0.5], ["Rh", "1a", 0, 0, 0], ["Al", "3g", 0.7558, 0, 0.5]], "relaxed_in": "r²SCAN", "starting_structure": "a calculated one from the Alexandria database"}, "ground_state": {"method": "r²SCAN", "program": "dft", "energy_above_hull_meV_per_atom": 90, "magnetic_order": "none"}, "notes_on_the_results": {"notes": ["The plasma frequency is 3.00 eV in the ab plane and 3.50 along c, with a root mean square of 3.18. On their own k-mesh, these sums have 0.72 states per eV and atom at the Fermi level.", "The resistivity times λ is 19.1 × 10⁻¹⁶ Ω m² in the ab plane and 12.6 along c, with a harmonic mean of 16.3."]}, "run_times": {"this_property": ["r²SCAN single point with band energies, 2 runs (9 atoms, 360 k-points): 14 s (bands at 56 k-points) and 16 s (bands at 126 k-points) on 4 vCPUs (AMD EPYC).", "r²SCAN single point with band energies (9 atoms, 360 k-points, bands at 320 k-points): 21 s on 16 vCPUs (AMD EPYC).", "BoltzTraP2, band interpolation and Boltzmann transport, 2 runs (9 atoms, 7 bands): 3 s (56 irreducible k-points) and 4 s (126 irreducible k-points) on 4 vCPUs (Intel Xeon).", "Together these used 8.1 vCPU-minutes."]}}